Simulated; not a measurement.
{"formula": "Y2MnFe", "space_group": "R3m", "property": "magnetic ordering temperature, exchange couplings and magnons", "method": {"name": "r²SCAN linear response, with a classical Monte Carlo", "program": "The DFT code and UppASD 6.0.2"}, "notes": ["The spins are turned slightly, with all the electrons free to relax, and the energy is mapped on E = −Σ J e·e over pairs of unit vectors, so a positive J favours parallel spins.", "The model leaves out anisotropy, which can hold a collinear order against a small gain.", "The Curie–Weiss temperature is much rougher than an ordering temperature, and can have the wrong sign where couplings compete.", "A coupling's neighbours are the number of such pairs that an atom of its first site has, on average.", "An element's sites are numbered as they come in the structure.", "The remaining notes are on the crystal's structure and ground state.", "r²SCAN puts the magnetic metals Cr, Fe and Co too low in energy beside many of their compounds, so one that has been made can seem unstable, most of all where that element is among its competing phases.", "r²SCAN+rVV10 can give a metal moments that are too large, or that the real one lacks, and can choose the wrong order."], "caution": "Some of these results are doubtful; see the notes after them.", "structure": {"cell": {"a": 3.887, "c": 21.746}, "sites": [["Y", "3a", 0, 0, 0], ["Y", "3a", 0, 0, 0.1892], ["Mn", "3a", 0, 0, 0.4258], ["Fe", "3a", 0, 0, 0.7654]], "relaxed_in": "r²SCAN+rVV10", "starting_structure": "a calculated one from the Alexandria database"}, "values": {"curie_temperature_K": null, "mean_field_temperature_K": 1370, "curie_weiss_temperature_K": -2400, "model_keeps_the_order": false, "magnon_bandwidth_meV": null, "mean_spins_with_what_they_induce_μB": {"Mn": 1.9, "Fe": 1.35}, "chief_couplings": [{"pair": "Mn–Fe", "distance_Å": 2.25, "neighbours": 3, "spins": "opposed", "J_meV": -157.1}, {"pair": "Mn–Fe", "distance_Å": 5.94, "neighbours": 6, "spins": "opposed", "J_meV": -4.3}, {"pair": "Mn–Fe", "distance_Å": 8.35, "neighbours": 6, "spins": "opposed", "J_meV": -1.7}, {"pair": "Mn–Mn", "distance_Å": 3.89, "neighbours": 6, "spins": "parallel", "J_meV": -23.0}, {"pair": "Fe–Fe", "distance_Å": 3.89, "neighbours": 6, "spins": "parallel", "J_meV": -16.0}]}, "ground_state": {"method": "r²SCAN+rVV10", "program": "dft", "energy_above_hull_meV_per_atom": 219, "magnetic_order": "ferrimagnetic", "kind_of_order_is_decided_in_this_method": false}, "notes_on_the_results": {"notes": ["In this calculation it is a metal. The moments on Y1 (0.23 μB) and Y2 (0.10 μB) count as induced, and not as spins. Induced moments are by Hirshfeld's partitioning.", "All of one atom's couplings add up to: Mn +343, Fe +365 meV. In such a sum each counts as positive where it favours this order. The model fades them out between 12 and 24 Å, and each sum is of the faded ones, though the chief couplings are given whole. In the model, parallel spins lie 499 meV per spin above this order, with the structure held.", "Cooled in UppASD, the model ends in a spiral or canted state, 0.33 meV per spin below this order. That gain is 0.2% of the cooled state's energy. In that state the Fe–Fe pairs at 7.59 Å that are parallel in this order have a mean cosine of +0.38, and the Mn–Fe pairs at 8.35 Å that are opposed in this order have a mean cosine of −0.39.", "In a classical Monte Carlo (UppASD) the cooled state orders at 110 K, against 1370 K in mean field. Since that state isn't the collinear order that was calculated, only the mean-field figure, which is nearly the same for both, is given as a value. Many other orders have almost the same energy, and the order in which the simulated sample began may only be frozen in, so the Monte Carlo's figure is an upper bound. In a ferrimagnet the Curie–Weiss temperature describes only the susceptibility far above the transition, and says little about the transition itself.", "The response is on a k-mesh of 1,323 points, with a smearing of 0.1 eV.", "A metal's distant couplings converge slowly. In our test on 142 metals of up to 16 atoms, by the force theorem, a k-mesh 1.5 times as fine, with the couplings faded out by 36 Å, changed the mean-field temperature by a median 1%. It changed those stiffnesses and magnon speeds that we would give as values by a median 3%, and one in ten by over 14%, and it reversed the order's stability against small turns in 9 of the metals.", "The remaining notes are on the crystal's structure and ground state.", "The magnetic order is undecided, since the lowest states are too close to rank with confidence."]}, "run_times": {"this_property": ["r²SCAN single point (4 atoms, 196 k-points, spin-polarised, light settings): 8 s on 4 vCPUs (AMD EPYC).", "r²SCAN single point with exchange couplings (4 atoms, 1,323 k-points, spin-polarised): 9.2 min on 8 vCPUs (Intel Xeon).", "UppASD, classical Heisenberg Monte Carlo temperature scan with the model's ground state and spin waves (2 spins and 1,216 couplings per cell, supercells of some thousands of spins): 13 min on 4 vCPUs (AMD EPYC).", "Together these used 2.1 vCPU-hours."]}}